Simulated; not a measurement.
{"material": "amorphous SiO₂/largely crystalline HfO₂ with an oxide layer of 75% Al and 25% Sn", "family": "dipole layers between amorphous silica and largely crystalline hafnia", "design": {"dopant": "Sn", "codopant": "Al", "share": 75}, "added_cations_1e14_per_cm2": {"Al": 5.44, "Sn": 1.81}, "method": "Learned potentials made this structure. NEP89 quenched the two films, and PET-MAD relaxed them, and then, with every mass set to 25 u, melted the middle of the stack at 5000 K, held it at 3200 K for 4.5 ps, cooled it to 1400 K in 9 ps and then to 100 K, and relaxed it. r²SCAN at 500 eV (PAW, Γ point, dipole correction) then relaxed it for up to 12 steps, towards 0.12 eV/Å. Atoms tagged 0 stayed where the potentials put them, and those tagged 2 moved as one body. The undoped stacks' and crystalline oxides' values were calculated beforehand in the DFT code, with the same PAW files. A threshold shift is the vacuum step of a blank, which is the same stack with a layer of HfO₂, less this stack's.", "check_against_measurements": "This method missed its check: for six elements, differences between mean shifts were 0.32 V off, where 0.25 was allowed and predicting no change gives 0.44. That supports a large change's direction, and not its size. The other quantities are unchecked. Measured with Al alone, in other stacks: +40 mV for each 10¹⁴/cm² (Suarez-Segovia et al., IEEE Electron Device Letters), and +0.12 V for 0.56 nm of its oxide (Zheng et al., IEEE Transactions on Electron Devices, 2022). No measured shift was compared for Sn.", "limits": "There is no silicon channel, gate metal or fixed charge, and the layer was put at the interface by hand. The potentials have no explicit long-range electrostatics. PET-MAD's energies favour large dipoles more than r²SCAN's do, so it probably exaggerates differences between layers. The slab's free faces can set its gap. The melt's height is fixed by an assumed volume for each oxide, which the added thickness mostly repeats.", "note": "This is one small glass. Its step scatters from glass to glass by 0.6 to 1.2 V, depending on the layer, so only the mean of many is a prediction. A state's shares are as the DFT code divides it among the atoms, and another division would give other shares.", "zero_of_the_shifts": "The blank only adds HfO₂ to HfO₂, which should shift nothing, yet its vacuum step lies 0.26 ± 0.05 V from that of the stack with no layer, for an unknown cause. So the zero of these shifts is unsure by about that much, and those from the blank were mostly more negative than the measured ones. This layer's mean shift is negative from the blank and positive from the stack with no layer, so the calculation doesn't show which way it moves a threshold.", "threshold_shift_of_all_cells_V": {"mean": -0.05, "standard_error": 0.076, "cells": 117, "mean_from_the_stack_with_no_layer": 0.253}, "r2SCAN": {"vacuum_step_hafnia_less_silica_eV": -2.538, "slab_gap_eV": 3.89, "highest_filled_state_shares": {"O": 0.96, "Si": 0.04, "Hf": 0.0, "Al": 0.0, "Sn": 0.0}, "lowest_empty_state_shares": {"O": 0.4, "Si": 0.02, "Hf": 0.56, "Al": 0.0, "Sn": 0.01}, "threshold_shift_V": 1.588, "largest_force_left_eV_per_angstrom": 0.112, "dopants": {"Al": {"effective_coordination_number": 4.11, "oxygen_bond_angstrom": 1.795, "share_of_its_oxygens_on_Si": 0.48, "share_of_its_oxygens_on_Hf": 0.62}, "Sn": {"effective_coordination_number": 4.97, "oxygen_bond_angstrom": 2.035, "share_of_its_oxygens_on_Si": 0.55, "share_of_its_oxygens_on_Hf": 0.64}}, "Si_O_Si_bridges": 36, "oxygens_on_one_Si": 24, "O_O_bonds": 0}, "structure_from_the_learned_potentials": {"cell_angstrom": [10.5, 10.5, 29.0], "elements": "O O O O Si O O Si O O O Si O O Si O O Si O O O O O O O O O O Si O Si O Si O O Si O Si O O O O Si O Si O O Si O O Si Si Si O O Si O O O O O Si Si O Si Si O Si Si Si O O O O O O O O O O Hf Hf Hf Hf Hf O Hf O O Hf Hf O O O O O O O O Hf O O O Hf Hf O Hf O O Hf Hf O Hf O O Hf O O O O O O Hf O O Hf Hf Hf O O Hf Hf Hf O Hf O O O O O O O O O O O O O O Al O O O Al Al Sn O O Al O Sn O Al O Al", "tags": "010000101011000010001100101101100111011101101010101010001111111000110110212121212221211122121222221122121221111222212111122112112111222211111221111111111111111111111", "positions_angstrom": [[1.927, 1.31, 7.784], [5.286, 9.565, 14.225], [3.949, 4.829, 6.013], [0.362, 1.265, 5.663], [1.901, 1.433, 6.151], [4.692, 8.739, 5.529], [9.707, 6.239, 15.706], [2.369, 4.428, 6.143], [7.958, 2.613, 13.544], [0.579, 6.617, 7.586], [8.97, 6.783, 12.462], [8.352, 7.032, 19.947], [9.398, 4.539, 7.364], [5.057, 4.369, 8.213], [8.849, 8.543, 6.208], [2.846, 0.21, 5.637], [9.308, 0.939, 11.945], [0.757, 1.27, 8.9], [10.086, 7.746, 5.487], [2.122, 8.178, 6.008], [6.703, 0.842, 11.913], [6.081, 7.188, 11.956], [7.41, 8.107, 5.576], [7.438, 3.297, 8.589], [5.634, 2.645, 10.269], [5.612, 6.641, 6.822], [4.926, 7.852, 9.641], [10.281, 9.088, 12.098], [5.364, 5.053, 6.782], [9.42, 3.705, 11.398], [1.932, 10.479, 15.059], [6.166, 9.104, 7.647], [8.04, 3.655, 7.112], [1.606, 3.954, 11.7], [0.214, 5.077, 9.686], [8.764, 8.217, 9.373], [9.86, 1.13, 8.096], [8.0, 1.059, 12.898], [4.12, 0.976, 11.619], [0.755, 2.617, 9.718], [2.357, 2.89, 5.589], [8.715, 9.712, 10.025], [6.076, 6.916, 10.378], [6.804, 4.389, 6.301], [0.353, 3.81, 10.689], [1.598, 4.3, 7.598], [10.393, 4.686, 13.724], [5.981, 8.136, 6.339], [6.537, 8.906, 16.511], [1.528, 5.65, 5.388], [5.509, 1.119, 10.811], [9.491, 1.085, 6.508], [6.106, 3.894, 9.36], [8.904, 10.156, 6.057], [3.611, 9.394, 7.835], [0.962, 7.053, 6.069], [5.78, 4.148, 15.831], [10.02, 7.509, 10.11], [7.452, 7.378, 9.7], [0.684, 0.125, 10.069], [6.147, 5.265, 10.243], [5.683, 8.353, 15.17], [0.159, 5.004, 15.338], [8.875, 8.168, 7.782], [4.966, 9.235, 8.726], [0.256, 5.11, 8.102], [1.148, 6.86, 12.146], [10.233, 7.505, 11.729], [3.306, 9.262, 6.235], [9.911, 10.24, 11.024], [5.386, 0.032, 9.612], [8.444, 2.309, 6.288], [2.604, 6.587, 23.55], [10.254, 3.626, 15.996], [2.6, 1.338, 23.553], [4.558, 7.3, 15.58], [6.102, 9.028, 23.608], [3.16, 3.667, 16.228], [4.349, 1.378, 21.599], [5.911, 0.204, 19.922], [9.602, 5.216, 22.078], [4.352, 2.631, 23.183], [0.853, 7.88, 23.18], [7.906, 0.148, 16.229], [7.851, 7.88, 23.18], [2.726, 0.112, 19.931], [2.535, 3.948, 18.195], [7.136, 3.139, 18.896], [7.851, 1.38, 21.598], [0.852, 2.63, 23.181], [0.908, 1.396, 19.484], [2.602, 9.028, 23.612], [9.198, 1.35, 17.286], [0.853, 4.102, 21.792], [0.848, 1.379, 21.597], [2.602, 3.779, 23.61], [9.6, 6.584, 23.55], [7.849, 6.63, 21.596], [4.614, 3.046, 18.232], [2.73, 9.49, 18.036], [6.1, 6.587, 23.55], [9.602, 3.776, 23.604], [1.392, 2.288, 17.684], [2.604, 10.466, 22.084], [8.264, 1.632, 19.342], [6.102, 1.338, 23.553], [6.102, 5.216, 22.079], [4.029, 0.593, 17.702], [9.313, 5.676, 19.956], [0.797, 6.442, 19.416], [4.27, 1.474, 19.518], [7.851, 9.353, 21.792], [6.102, 10.467, 22.083], [9.602, 9.024, 23.604], [6.102, 3.778, 23.607], [6.177, 4.57, 18.054], [4.35, 6.628, 21.593], [9.875, 2.656, 19.627], [1.702, 5.559, 15.143], [5.208, 2.217, 14.168], [2.611, 5.41, 19.958], [4.352, 4.101, 21.793], [4.351, 7.878, 23.18], [0.575, 0.792, 15.319], [3.209, 1.079, 15.245], [7.852, 2.631, 23.181], [8.219, 7.289, 16.288], [4.604, 2.117, 16.277], [4.352, 9.351, 21.794], [1.009, 5.223, 17.948], [1.901, 5.32, 13.04], [4.195, 6.746, 19.43], [9.603, 10.466, 22.081], [0.856, 9.352, 21.794], [2.602, 5.216, 22.08], [7.851, 4.103, 21.791], [6.452, 1.395, 16.479], [7.461, 5.998, 17.514], [5.78, 5.454, 19.847], [2.259, 7.737, 18.976], [4.655, 8.557, 18.648], [9.602, 1.334, 23.553], [0.851, 6.627, 21.596], [2.269, 9.316, 16.139], [8.038, 0.145, 14.227], [9.214, 8.925, 16.8], [3.818, 5.221, 13.592], [2.586, 2.676, 19.806], [2.339, 10.072, 13.543], [9.618, 9.553, 18.483], [9.668, 0.117, 20.005], [7.023, 7.474, 14.575], [7.807, 10.197, 18.397], [8.892, 4.11, 12.96], [6.438, 3.5, 14.226], [3.913, 5.415, 15.552], [7.323, 4.912, 13.464], [9.646, 7.947, 19.373], [0.138, 2.027, 16.475], [4.156, 5.595, 17.724], [4.135, 0.504, 13.483], [7.059, 7.824, 19.455], [6.298, 9.299, 18.786], [0.812, 10.144, 18.273], [7.323, 6.646, 13.004]]}, "structure_after_r2SCAN": {"cell_angstrom": [10.5, 10.5, 29.0], "elements": "O O O O Si O O Si O O O Si O O Si O O Si O O O O O O O O O O Si O Si O Si O O Si O Si O O O O Si O Si O O Si O O Si Si Si O O Si O O O O O Si Si O Si Si O Si Si Si O O O O O O O O O O Hf Hf Hf Hf Hf O Hf O O Hf Hf O O O O O O O O Hf O O O Hf Hf O Hf O O Hf Hf O Hf O O Hf O O O O O O Hf O O Hf Hf Hf O O Hf Hf Hf O Hf O O O O O O O O O O O O O O Al O O O Al Al Sn O O Al O Sn O Al O Al", "tags": "010000101011000010001100101101100111011101101010101010001111111000110110212121212221211122121222221122121221111222212111122112112111222211111221111111111111111111111", "positions_angstrom": [[1.927, 1.31, 7.784], [5.178, 9.643, 14.228], [3.949, 4.829, 6.013], [0.362, 1.265, 5.663], [1.901, 1.433, 6.151], [4.692, 8.739, 5.529], [9.582, 6.325, 15.69], [2.369, 4.428, 6.143], [7.857, 2.668, 13.516], [0.579, 6.617, 7.586], [8.89, 6.868, 12.508], [8.252, 7.115, 19.94], [9.398, 4.539, 7.364], [5.057, 4.369, 8.213], [8.849, 8.543, 6.208], [2.846, 0.21, 5.637], [9.24, 0.997, 11.932], [0.757, 1.27, 8.9], [10.086, 7.746, 5.487], [2.122, 8.178, 6.008], [6.627, 0.85, 11.937], [6.016, 7.203, 11.944], [7.41, 8.107, 5.576], [7.438, 3.297, 8.589], [5.618, 2.657, 10.264], [5.612, 6.641, 6.822], [4.902, 7.846, 9.622], [10.209, 9.155, 12.122], [5.364, 5.053, 6.782], [9.341, 3.756, 11.386], [1.84, 10.588, 15.048], [6.166, 9.104, 7.647], [8.04, 3.655, 7.112], [1.508, 3.971, 11.733], [0.199, 5.094, 9.686], [8.736, 8.248, 9.37], [9.86, 1.13, 8.096], [7.933, 1.109, 12.885], [4.064, 1.035, 11.609], [0.696, 2.624, 9.722], [2.357, 2.89, 5.589], [8.687, 9.75, 10.012], [6.052, 6.924, 10.364], [6.804, 4.389, 6.301], [0.284, 3.823, 10.683], [1.598, 4.3, 7.598], [10.294, 4.733, 13.732], [5.981, 8.136, 6.339], [6.426, 8.994, 16.512], [1.528, 5.65, 5.388], [5.462, 1.138, 10.805], [9.491, 1.085, 6.508], [6.109, 3.9, 9.354], [8.904, 10.156, 6.057], [3.611, 9.394, 7.835], [0.962, 7.053, 6.069], [5.696, 4.227, 15.841], [9.968, 7.541, 10.146], [7.421, 7.42, 9.706], [0.666, 0.146, 10.092], [6.164, 5.274, 10.237], [5.576, 8.431, 15.171], [0.045, 5.091, 15.336], [8.875, 8.168, 7.782], [4.966, 9.235, 8.726], [0.256, 5.11, 8.102], [1.062, 6.913, 12.195], [10.155, 7.57, 11.763], [3.306, 9.262, 6.235], [9.865, 10.291, 11.022], [5.363, 0.028, 9.63], [8.444, 2.309, 6.288], [2.513, 6.68, 23.554], [10.131, 3.731, 16.029], [2.509, 1.43, 23.557], [4.442, 7.386, 15.59], [6.011, 9.12, 23.613], [3.072, 3.759, 16.246], [4.258, 1.47, 21.603], [5.811, 0.285, 19.925], [9.511, 5.308, 22.083], [4.261, 2.723, 23.187], [0.762, 7.972, 23.185], [7.811, 0.232, 16.224], [7.76, 7.972, 23.185], [2.63, 0.197, 19.938], [2.444, 4.036, 18.212], [7.013, 3.22, 18.932], [7.76, 1.472, 21.602], [0.761, 2.722, 23.186], [0.806, 1.486, 19.487], [2.512, 9.12, 23.617], [9.098, 1.433, 17.283], [0.762, 4.194, 21.797], [0.757, 1.471, 21.601], [2.511, 3.871, 23.615], [9.51, 6.676, 23.555], [7.758, 6.722, 21.6], [4.52, 3.136, 18.245], [2.623, 9.581, 18.032], [6.009, 6.679, 23.555], [9.511, 3.868, 23.608], [1.284, 2.392, 17.696], [2.513, 10.558, 22.088], [8.153, 1.715, 19.34], [6.011, 1.43, 23.557], [6.011, 5.309, 22.084], [3.922, 0.684, 17.712], [9.224, 5.766, 19.969], [0.713, 6.535, 19.42], [4.175, 1.563, 19.522], [7.76, 9.445, 21.797], [6.011, 10.559, 22.087], [9.512, 9.116, 23.608], [6.012, 3.87, 23.612], [6.081, 4.658, 18.062], [4.259, 6.72, 21.598], [9.764, 2.729, 19.646], [1.592, 5.634, 15.159], [5.113, 2.308, 14.168], [2.522, 5.5, 19.967], [4.261, 4.193, 21.798], [4.26, 7.971, 23.185], [0.496, 0.922, 15.315], [3.132, 1.164, 15.246], [7.761, 2.723, 23.186], [8.112, 7.377, 16.289], [4.509, 2.203, 16.279], [4.261, 9.443, 21.798], [0.932, 5.328, 17.956], [1.798, 5.354, 13.041], [4.103, 6.837, 19.434], [9.512, 10.558, 22.085], [0.765, 9.445, 21.798], [2.511, 5.308, 22.085], [7.76, 4.195, 21.796], [6.36, 1.481, 16.476], [7.369, 6.107, 17.55], [5.686, 5.538, 19.849], [2.169, 7.824, 18.974], [4.557, 8.644, 18.65], [9.511, 1.426, 23.558], [0.76, 6.719, 21.6], [2.156, 9.421, 16.137], [7.975, 0.21, 14.228], [9.111, 9.0, 16.812], [3.719, 5.267, 13.613], [2.49, 2.766, 19.822], [2.25, 10.194, 13.53], [9.512, 9.635, 18.489], [9.567, 0.196, 20.01], [6.9, 7.538, 14.585], [7.705, 10.278, 18.401], [8.801, 4.161, 12.941], [6.358, 3.572, 14.231], [3.801, 5.504, 15.558], [7.252, 4.973, 13.484], [9.544, 8.034, 19.38], [0.034, 2.13, 16.48], [4.067, 5.688, 17.734], [4.056, 0.595, 13.475], [6.952, 7.925, 19.498], [6.2, 9.378, 18.785], [0.708, 10.237, 18.278], [7.244, 6.706, 13.02]]}, "run_times": ["melt and quench of 2 cells with the learned potential PET-MAD, 64 runs (165 atoms): 2,051 to 6,573 s each on 4 vCPUs (AMD EPYC, Intel Xeon).", "r²SCAN relaxation, 127 runs (165 atoms): 98 to 1,062 s each on 16 vCPUs (AMD EPYC, Intel Xeon).", "HSE06 single point, 3 runs (165 atoms): 389 to 684 s each on 16 vCPUs (AMD EPYC)."]}